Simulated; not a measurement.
{"formula": "Bi2O3", "space_group": "P2_1/c", "property": "relaxed structure and ground state", "method": {"name": "rVV10", "program": "VASP 6.6.1", "in_general": "The crystal is relaxed with density functional theory in VASP, a plane-wave PAW code, using rVV10, a nonlocal van der Waals functional, with spin. DFT starts from a learned potential's guess (PET-MAD or PET-OMat) where that lies near the starting structure, and from the starting structure too where the guess goes far. A few collinear magnetic orders are tried wherever a moment survives, and the relaxation keeps the starting symmetry unless such an order lowers it. All this is at 0 K, for perfectly ordered crystals, without zero-point energy, spin–orbit coupling or a Hubbard U. VASP gives the energies, forces and stresses, and our own optimiser moves the atoms and the cell, with the stress corrected for the finite cutoff.", "caveats": ["Spin–orbit coupling, which is left out, may narrow this gap. In our tests on 266 insulators with bismuth, pooled over methods from PBE and r²SCAN to hybrids and G₀W₀, it took 0.45 eV off the gap in the median, and up to 1.7."]}, "structure": {"cell": {"a": 5.978, "b": 8.191, "c": 7.528, "beta": 112.31}, "sites": [["Bi", "4e", 0.0231, 0.1884, 0.3663], ["Bi", "4e", 0.4617, 0.5433, 0.7249], ["O", "4e", 0.2285, 0.5338, 0.9839], ["O", "4e", 0.2645, 0.5528, 0.3771], ["O", "4e", 0.2772, 0.2053, 0.2057]], "relaxed_in": "rVV10", "starting_structure": "a measured one from the Crystallography Open Database", "before_relaxation": {"space_group": "P2_1/c", "cell": {"a": 5.844, "b": 8.157, "c": 7.503, "beta": 112.97}, "sites": [["Bi", "4e", 0.0227, 0.1837, 0.3615], ["Bi", "4e", 0.4599, 0.5426, 0.7238], ["O", "4e", 0.232, 0.5283, 0.9894], ["O", "4e", 0.2649, 0.5477, 0.3728], ["O", "4e", 0.2771, 0.1957, 0.2074]]}}, "values": {"volume_Å3_per_atom": 17.05, "density_g_per_cm3": 9.07, "formation_energy_eV_per_atom": -1.366, "band_gap_eV": 2.06, "least_direct_gap_eV": 2.3, "magnetic_order": "none"}, "measured": ["Measured at an unlisted temperature: a = 5.844 Å, b = 8.157 Å, c = 7.503 Å and β = 112.97° (Ivanov et al., Powder Diffraction 16, 227, 2001; COD 1526458). The relaxed volume is 3.6% larger. In the measured cell, the relaxed fractional coordinates put every atom within 0.08 Å of its measured place."], "notes_on_the_results": {"notes": ["Relaxed Bi₂O₃: space group P2_1/c, 20 atoms in the primitive cell, 17.05 Å³ per atom, 9.07 g/cm³", "Neighbours: Bi1 has 5 O at 2.19 to 2.58 Å. Bi2 has 6 O at 2.20 to 2.80 Å. O1 has 4 Bi at 2.19 to 2.80 Å. O2 has 3 Bi (1 at 2.20, 1 at 2.27 and 1 at 2.43 Å). O3 has 4 Bi at 2.28 to 2.58 Å. The shortest Bi–Bi distance is 3.49 Å.", "Formation energy: −1.366 eV per atom, from rhombohedral Bi (space group R-3m) and O₂ molecules.", "Magnetism: no moments survive from a start with parallel spins.", "Band gap (rVV10): 2.06 eV, indirect, from a point near k = (0.16, 0, −0.51) to Γ. The least direct gap is 2.30 eV, at a point near k = (0.29, 0, 0.29). Spin–orbit coupling, which is left out, may narrow this gap. In our tests on 266 insulators with bismuth, pooled over methods from PBE and r²SCAN to hybrids and G₀W₀, it took 0.45 eV off the gap in the median, and up to 1.7. Here k is in the reciprocal axes of the conventional cell."]}, "run_times": {"this_calculation": ["VASP, rVV10 single point, 2 runs (20 atoms): 2.0 min (20 k-points, spin-polarised, light settings) and 2.1 min (60 k-points) on 32 vCPUs.", "The learned potential PET-OMat, finite-difference Hessian to precondition DFT's relaxation (20 atoms): 10 s on 4 vCPUs (Intel Xeon).", "VASP, rVV10 relaxation (20 atoms, 20 k-points, 6 steps): 6.4 min on 32 vCPUs (AMD EPYC).", "VASP, rVV10 single point with band energies (20 atoms, 24 k-points, bands at 115 k-points): 6.7 min on 32 vCPUs (AMD EPYC).", "Together these used 9.2 vCPU-hours."]}}